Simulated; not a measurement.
{"formula": "Cu2MnSnSeS3", "space_group": "Cm", "property": "refractive index and optical absorption", "method": {"name": "r²SCAN by independent particles, moved to HSE06's gap, without excitons, local fields, phonons or spin–orbit coupling", "program": "dft", "known_error": "We have no test on magnets, and in our tests on 54 other crystals with direct gaps over 1.2 eV, it missed the refractive index measured below the gap by 3% on average."}, "notes": ["HSE06 can hold up moments and open a false gap in a compound that is really a metal, as many with one d electron or a mixed valence are.", "The onsets share the error of HSE06's gap. In our tests on 44 magnetic insulators of 3d metals, HSE06 missed the measured gap, mostly an edge of absorption, by 0.7 eV on average, and was usually too wide.", "The remaining notes are on the crystal's structure and ground state.", "r²SCAN can choose the wrong magnetic order, or give one to a crystal that really has none."], "caution": "Some of these results are doubtful; see the notes after them.", "structure": {"cell": {"a": 7.853, "b": 7.848, "c": 6.73, "beta": 125.52}, "sites": [["Cu", "4b", 0, 0.2354, 0], ["Mn", "2a", 0.4947, 0, 0.4724], ["Sn", "2a", 0.9895, 0, 0.4861], ["Se", "2a", 0.3872, 0, 0.7625], ["S", "2a", 0.8722, 0, 0.7526], ["S", "4b", 0.3579, 0.2505, 0.2166]], "relaxed_in": "r²SCAN", "starting_structure": "a calculated one from the Open Quantum Materials Database"}, "values": {"refractive_index_at_long_wavelengths": 2.85, "electronic_permittivity": 8.12, "refractive_index_at_589_nm": 3.12, "refractive_index_at_589_nm_by_polarisation": {"at 46° from b": 2.98, "at 44° from a": 3.02, "at 32° from c": 3.34}, "birefringence_at_long_wavelengths": 0.137, "birefringence_at_589_nm": 0.361, "abbe_number": null, "onset_of_direct_absorption_at_1_per_μm_eV": 1.26, "onset_above_band_gap_eV": 0.04, "onset_of_direct_absorption_at_10_per_μm_eV": 2.17, "direct_absorption_at_589_nm_per_μm": 8.6, "efficiency_of_an_ideal_solar_cell_0.5_μm_thick_by_direct_absorption_percent": 32.0}, "ground_state": {"method": "r²SCAN", "program": "dft", "energy_above_hull_meV_per_atom": 20, "magnetic_order": "antiferromagnetic"}, "notes_on_the_results": {"notes": ["Every transition is moved up by 0.78 eV, which makes the least direct gap 1.22 eV, as in HSE06. That is also its band gap.", "The transition across r²SCAN's least direct gap is weak: its Kane energy 2|p|²/m is 0.82 eV, as a mean over polarisations. The first transition at that point whose mean Kane energy is 1 eV or more lies 0.06 eV higher.", "The polarisations' onsets lie close together: their spread, from where one reaches 1 per μm to where all do, is 0.07 eV.", "Up to 8 eV, the mean ε₂, smoothed, has peaks of 4.3 at 2.4 eV and 7.5 at 3.4 eV.", "Light of 589 nm lies above the direct gap, so the index there is the real part of a complex one, which we haven't tested and which can change fast with the wavelength. The mean index doesn't rise from 656 nm to 486, where it is 3.09 and 3.01, so it has no Abbe number.", "Sunlight (AM1.5G) offers 38.8 mA/cm² above the band gap of 1.22 eV, of which a film 500 nm thick on a mirror, with no reflection at its front, absorbs 37.4. With only the radiative loss of a perfect absorber with that gap, a film's efficiency would be 32.0%. That is as uncertain as the absorption near the edge.", "The shift exceeds the gap that it corrects, so the strength of the absorption near the edge is uncertain. Where that absorption is strong, the index is uncertain too, even at long wavelengths. In a magnet one shift for all transitions is crude, and those within an ion's own shell, which colour many such crystals, are missing.", "The remaining notes are on the crystal's structure and ground state.", "Without a U, the gap in r²SCAN of a compound with moments on an open d shell can be several times too narrow."]}, "run_times": {"this_property": ["HSE06 single point with band energies (16 atoms, 24 k-points, bands at 5 k-points, spin-polarised): 2.1 min on 16 vCPUs (AMD EPYC).", "r²SCAN single point with independent-particle optics, 2 runs (16 atoms, 126 k-points, spin-polarised): 2.8 min (1 k-point for the optics, 30 empty bands) and 47 min (75 empty bands) on 16 vCPUs (AMD EPYC).", "Together these used 14 vCPU-hours."]}}